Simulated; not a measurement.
{"formula": "CeZnSbO", "space_group": "P4/nmm", "property": "infrared spectrum", "method": {"name": "PBEsol+U (U = 4 eV on Ce), from the harmonic vibrations at Γ and the Born charges", "program": "dft", "known_error": "In our tests of r²SCAN on 200 measured infrared and Raman lines of 41 crystals, half of the frequencies were within 1.6% and nine in ten within 7%, soft ones worst, but no intensity was compared with a measurement; none of those tests was on a magnet or was in PBEsol+U."}, "notes": ["By symmetry, the optical modes are 2A1g + 2B1g + 4Eg, seen in Raman spectra alone; and 3A2u + 3Eu, seen in infrared spectra alone.", "Only a few kinds of bond are examined in naming a mode's motion, so it may also stretch others.", "The magnetic order has less symmetry than the atoms, and the modes are averaged over its domains, so any splitting that it causes is left out.", "The lines are at their harmonic, transverse frequencies. Stability away from Γ wasn't calculated. Intensities are areas, averaged over directions and for a mole of the formula as it's written. A relative one has the largest as 100, and is null where symmetry forbids the line. Brackets give the direction of the field that is absorbed. Only the main shares of the kinetic energy are given.", "HSE06, or a U, can also open a gap in a crystal that is really a metal, and an insulator's response then doesn't apply to it.", "The remaining notes are on the crystal's structure and ground state.", "r²SCAN leaves the 4f electron of trivalent Ce at the Fermi level, which can make an insulator a metal. A partly filled 4f shell has several states in r²SCAN, and a calculation can end in one that is up to 0.1 eV per atom above the lowest.", "r²SCAN can give a metal moments that are too large, or that the real one lacks, and can choose the wrong order."], "caution": "Some of these results are doubtful; see the notes after them.", "values": {"infrared_active_lines": 6, "strongest_line_cm-1": null}, "structure": {"origin_choice": 2, "cell": {"a": 4.191, "c": 9.551}, "sites": [["Ce", "2c", 0.25, 0.25, 0.3809], ["Zn", "2a", 0.75, 0.25, 0], ["Sb", "2c", 0.25, 0.25, 0.8199], ["O", "2b", 0.75, 0.25, 0.5]], "relaxed_in": "r²SCAN", "starting_structure": "a calculated one from the Materials Project"}, "ground_state": {"method": "r²SCAN", "program": "dft", "energy_above_hull_meV_per_atom": 0, "magnetic_order": "ferromagnetic", "kind_of_order_is_decided_in_this_method": false}, "notes_on_the_results": {"notes": ["In r²SCAN the gap is under 0.3 eV, so the crystal was relaxed again in PBEsol+U, with a U of 4 eV on Ce. These results are for that crystal, and the structure that is given is the one from which it began. The new cell is 2.4% smaller, and its gap on the k-mesh is 0.06 eV. In PBEsol+U the gap is only 0.06 eV, under our limit of 0.1 eV, below which the response to a field may not be converged. The response to a field didn't converge with the k-points. The DFT code puts the error of ε∞ at 2.3. So the spectrum's numbers are only as calculated, and none but the number of lines counts as a value.", "The Born charges, as means over directions and each element's atoms, are 5.15 for Ce, 1.62 for Zn, −2.92 for Sb and −3.85 for O. A line's dipole needn't follow from the mean Born charges, since their principal values run from 0.86 to 2.00 for Zn and from −3.36 to −2.03 for Sb.", "The highest longitudinal wave lies at 485 cm⁻¹.", "The crystal has no gap in r²SCAN, and a separate run found one of 0.62 eV in HSE06. That gap is without spin–orbit coupling, which could narrow or close it.", "The remaining notes are on the crystal's structure and ground state.", "The magnetic order is undecided, since the lowest states are too close to rank with confidence.", "A distortion to a lower symmetry strains the crystal by up to 0.4% and shifts atoms by up to 0.03 Å, which is averaged out in the structure that is given.", "The ground state's bands, in r²SCAN, touch or overlap only slightly, and that functional can close a real gap."]}, "run_times": {"this_property": ["r²SCAN+U single point, 4 runs (16 atoms, spin-polarised): from 72 s (16 k-points, light settings) to 11 min (36 k-points) on 4 vCPUs (Intel Xeon), summing to 24 min.", "r²SCAN+U single point (16 atoms, 128 k-points, spin-polarised): 6.8 min on 16 vCPUs (Intel Xeon).", "r²SCAN+U search for the lowest filling of the orbitals, 2 runs (16 atoms, 8 k-points, spin-polarised, light settings): 3.8 to 12 min each on 4 vCPUs (Intel Xeon).", "r²SCAN+U relaxation, with its SCF unconverged, 2 runs (16 atoms, spin-polarised): 3.7 min (120 k-points) and 4.7 min (60 k-points, 7 steps) on 16 vCPUs.", "r²SCAN+U relaxation, 2 runs (16 atoms, spin-polarised): 7.3 min (120 k-points, 2 steps) and 36 min (60 k-points, 17 steps) on 16 vCPUs (Intel Xeon).", "PBEsol+U single point, 4 runs (16 atoms, spin-polarised): from 46 s (16 k-points, light settings) to 3.0 min (36 k-points) on 4 vCPUs (Intel Xeon), summing to 6.6 min.", "PBEsol+U single point, 2 runs (spin-polarised): 22 s (8 atoms, 576 k-points) and 2.4 min (16 atoms, 36 k-points) on 16 vCPUs (AMD EPYC).", "PBEsol+U search for the lowest filling of the orbitals, 2 runs (16 atoms, 8 k-points, spin-polarised, light settings): 3.6 to 15 min each on 4 vCPUs (Intel Xeon).", "PBEsol+U relaxation, 2 runs (16 atoms, spin-polarised): 3.7 min (300 k-points, 2 steps) and 6.0 min (120 k-points, 17 steps) on 16 vCPUs (AMD EPYC).", "PBEsol+U single point with band energies, 2 runs (8 atoms, 576 k-points, spin-polarised): 17 s (bands at 5 k-points) and 92 s (bands at 372 k-points) on 16 vCPUs.", "PBEsol+U DFPT Γ-point phonons, permittivity and Born charges with their ground state (8 atoms, 252 k-points, 2,592-point k-mesh for the field's response in a reduced basis, spin-polarised): 32 min on 32 vCPUs (Intel Xeon).", "PBEsol+U DFPT permittivity and Born charges with their ground state (8 atoms, 896 k-points, 2,592-point k-mesh for the field's response in a reduced basis, spin-polarised): 24 min on 32 vCPUs (Intel Xeon).", "Together these used 53 vCPU-hours."]}}